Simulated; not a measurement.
{"formula": "Ag2Zn4Ga", "space_group": "C2/m", "property": "Bader charges", "method": {"name": "r²SCAN, with Bader's analysis of the density", "program": "our DFT code", "known_error": "In our tests on over 100 crystals, our DFT code's and VASP's mean charges of an element differed by 0.01 e in the median, and by about 0.3 e at most, in perchlorates, where our DFT code's match a calculation with all the electrons."}, "notes": ["Sites are numbered by element in the order of the structure's list, and are given only where an element's atoms differ by 0.05 e or more.", "A Bader charge is not an oxidation state: in a salt it's usually smaller, and in an alloy it also counts how the atoms share the space.", "Our own script averages the atoms' charges, and gives any maximum of the density on a bond between two like atoms of a non-metal or metalloid to those atoms.", "Electrons between the atoms, as in an electride, count as an atom's unless the density has a maximum there."], "values": {"mean_charges_e": {"Ag": -0.27, "Zn": 0.12, "Ga": 0.07}, "charges_of_unlike_sites_e": {"Ag1": -0.31, "Ag2": -0.24}, "mean_basin_volumes_Å3": {"Ag": 19.1, "Zn": 14.8, "Ga": 15.0}}, "structure": {"cell": {"a": 5.218, "b": 8.432, "c": 5.3, "beta": 105.79}, "sites": [["Ag", "2a", 0, 0, 0], ["Ag", "2d", 0, 0.5, 0.5], ["Zn", "8j", 0.2018, 0.2302, 0.7306], ["Ga", "2b", 0, 0.5, 0]], "relaxed_in": "r²SCAN", "starting_structure": "a calculated one from the Alexandria database"}, "ground_state": {"method": "r²SCAN", "program": "our DFT code", "energy_above_hull_meV_per_atom": 70, "magnetic_order": "none"}, "notes_on_the_results": {"notes": ["The remaining notes are on the crystal's structure and ground state.", "The crystal's relaxation began in space group P-1 with 7 atoms in the primitive cell, and ended within 0.03 Å of the higher symmetry of space group C2/m."]}, "run_times": {"this_property": ["Our DFT code, r²SCAN single point with Bader charges (7 atoms, 864 k-points): 42 s on 16 vCPUs (Intel Xeon)."]}}